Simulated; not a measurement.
{"formula": "Li2Ta3N5", "space_group": "C2/m", "property": "band gap", "method": {"name": "HSE06, without phonons or spin–orbit coupling, but for the values that name the coupling", "program": "dft", "known_error": "In our tests HSE06 closed several narrow gaps, of up to 0.3 eV, and an optical one of 0.75 eV. A zero can also be false where the real crystal has a lower symmetry."}, "notes": ["The calculation keeps the crystal's symmetry, so it could miss a gap that needs orbitals or charges to order, or atoms to pair."], "structure": {"cell": {"a": 9.818, "b": 4.194, "c": 9.634, "beta": 91.06}, "sites": [["Li", "4i", 0.0429, 0, 0.3465], ["Li", "4i", 0.1481, 0, 0.0474], ["Ta", "4i", 0.263, 0, 0.755], ["Ta", "4i", 0.358, 0, 0.4528], ["Ta", "4i", 0.4451, 0, 0.144], ["N", "4i", 0.0693, 0, 0.8439], ["N", "4i", 0.1546, 0, 0.5492], ["N", "4i", 0.2501, 0, 0.2492], ["N", "4i", 0.3622, 0, 0.9461], ["N", "4i", 0.4539, 0, 0.6541]], "relaxed_in": "r²SCAN", "starting_structure": "a calculated one from the Materials Project"}, "values": {"band_gap_eV": 0.0, "band_gap_with_spin_orbit_eV": 0.0}, "ground_state": {"method": "r²SCAN", "program": "dft", "energy_above_hull_meV_per_atom": 20, "band_gap_eV": 0.0, "band_gap_with_spin_orbit_eV": 0.0, "magnetic_order": "none"}, "notes_on_the_results": {"notes": ["When HSE06 is made self-consistent with spin–orbit coupling, there is still no gap."]}, "run_times": {"this_property": ["HSE06 single point with band energies (20 atoms, 98 k-points, bands at 10 k-points): 2.3 min on 16 vCPUs (AMD EPYC).", "HSE06 single point (20 atoms, 98 k-points): 82 s on 16 vCPUs (AMD EPYC).", "r²SCAN+SOC single point with band energies (20 atoms, 128 k-points, with a search for the band edges over many further k-points): 39 s on 16 vCPUs (AMD EPYC).", "HSE06+SOC single point with band energies (20 atoms, 98 k-points, bands at 2 k-points): 19 min on 32 vCPUs (AMD EPYC).", "Together these used 11 vCPU-hours."]}}